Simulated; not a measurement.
{"formula": "LiGdSe2", "space_group": "R-3m", "property": "band gap", "method": {"name": "HSE06, without phonons or spin–orbit coupling", "program": "dft", "known_error": "In our tests on 150 semiconductors to which it gave 1 to 4 eV, HSE06 missed the measured gap by 0.3 eV on average, and was up to about 1 eV too narrow in ionic ones."}, "notes": ["Whether the gap is direct is judged in the zone of the magnetic cell, which is 4 times as large as the crystal's primitive cell and folds its bands.", "HSE06 with spin–orbit coupling isn't set up here for magnets.", "The remaining notes are on the crystal's structure and ground state.", "r²SCAN can choose the wrong magnetic order, or give one to a crystal that really has none."], "caution": "The crystal's structure or ground state is in some doubt; see the notes after the results.", "structure": {"cell": {"a": 4.107, "c": 19.494}, "sites": [["Li", "3a", 0, 0, 0], ["Gd", "3b", 0, 0, 0.5], ["Se", "6c", 0, 0, 0.2511]], "relaxed_in": "r²SCAN", "starting_structure": "a calculated one from the Materials Project"}, "values": {"band_gap_eV": 2.35, "gap_type": "direct", "least_direct_gap_eV": 2.35, "band_gap_with_spin_orbit_eV": null}, "ground_state": {"method": "r²SCAN", "program": "dft", "energy_above_hull_meV_per_atom": 0, "band_gap_eV": 2.0, "magnetic_order": "antiferromagnetic"}, "notes_on_the_results": {"notes": ["The remaining notes are on the crystal's structure and ground state.", "Learned potentials relaxed some other structures of this formula and put them higher, and DFT didn't calculate them, so one may still be lower."]}, "run_times": {"this_property": ["HSE06 single point with band energies (16 atoms, 3×3×3 k-mesh, bands at 5 k-points, spin-polarised): 53 s on 16 vCPUs (AMD EPYC).", "PBEsol+U single point (16 atoms, 9 k-points, spin-polarised): 6 s on 4 vCPUs (AMD EPYC).", "HSE06 single point (16 atoms, 3×3×3 k-mesh, spin-polarised): 3.2 min on 16 vCPUs (AMD EPYC).", "Together these used 66 vCPU-minutes."]}}